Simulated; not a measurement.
{"formula": "Ba2CaO2I2", "space_group": "I4/mmm", "property": "band gap", "method": {"name": "HSE06, without phonons or spin–orbit coupling, but for the values that name the coupling", "program": "dft", "known_error": "In our tests on crystals other than halides to which it gave 4 to 6 eV, HSE06 missed 14 measured band gaps by 0.4 eV on average, nearly always too narrow, and 28 edges of absorption by as much, either way."}, "notes": ["The change that spin–orbit coupling makes to the gap is from HSE06 made self-consistent with it.", "Coordinates of k are in the reciprocal axes of the conventional cell."], "caution": "The crystal's structure or ground state is in some doubt; see the notes after the results.", "values": {"band_gap_eV": 4.4, "gap_type": "indirect", "valence_top_at": "Γ", "conduction_bottom_at": "zone-boundary point k = (0, 0, 1)", "least_direct_gap_eV": 4.49, "least_direct_gap_at": "zone-boundary point k = (0, 0, 1)", "band_gap_with_spin_orbit_eV": 4.27, "least_direct_gap_with_spin_orbit_eV": 4.45}, "structure": {"cell": {"a": 4.561, "c": 18.028}, "sites": [["Ba", "4e", 0, 0, 0.4061], ["Ca", "2a", 0, 0, 0], ["O", "4c", 0, 0.5, 0], ["I", "4e", 0, 0, 0.1799]], "relaxed_in": "r²SCAN+rVV10", "starting_structure": "a calculated one from the Alexandria database"}, "ground_state": {"method": "r²SCAN+rVV10", "program": "dft", "energy_above_hull_meV_per_atom": 70, "band_gap_eV": 3.53, "band_gap_with_spin_orbit_eV": 3.47, "magnetic_order": "none"}, "notes_on_the_results": {"notes": ["The remaining notes are on the crystal's structure and ground state.", "The crystal's strongest bonds, judged by their lengths, formed layers before its relaxation, and now form a three-dimensional network."]}, "run_times": {"this_property": ["HSE06 single point with band energies, 2 runs (7 atoms, 25 k-points): 5 s (bands at 1 k-point) and 8 s (bands at 4 k-points) on 16 vCPUs (Intel Xeon).", "HSE06+SOC single point with band energies (7 atoms, 25 k-points, bands at 1 k-point): 42 s on 16 vCPUs (Intel Xeon).", "Together these used 15 vCPU-minutes."]}}